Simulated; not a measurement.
{"formula": "Rb3Ag2HgF9", "space_group": "P-3m1", "property": "magnetic ground state among collinear orders", "method": {"name": "r²SCAN", "program": "dft", "known_error": "On oxides and halides that come out as metals without a U in our tests, it told rightly whether a magnet has a net moment or is an antiferromagnet in 25 of 44, and gave moments to 32 of 38 that have no magnetic order. Its competing phases and elements may have used any of our builds. Put on one zero, their energies agreed within 0.13 meV per atom in nine of ten, but about one magnetic run in fifty ended in another state."}, "notes": ["The moments are spins alone, and a site's is that within a sphere whose radius is about 0.4 of its atom's shortest bond.", "A label such as F1 counts that element's sites, in the structure's order.", "The values with spin–orbit coupling rest on a further run, with no atom moved and the spins started along c. All the others leave it out.", "Without a U, r²SCAN can turn an insulating oxide or halide with moments into a metal.", "r²SCAN can give a metal moments that are too large, or that the real one lacks, and can choose the wrong order."], "caution": "Some of these results are doubtful; see the notes after them.", "values": {"magnetic_order": "antiferromagnetic", "kind_of_order_is_decided_in_this_method": true, "net_moment_μB_per_formula_unit": 0.0, "site_moments_μB": {"Ag": [0.38, -0.38], "F1": [0.12, -0.12, 0.0], "F2": [0.04, -0.04]}, "with_spin_orbit": {"sizes_of_spin_moments_μB": {"Ag": 0.38}}, "without_it_on_the_same_k_points": {"sizes_of_spin_moments_μB": {"Ag": 0.39}}, "list_of_orders": [{"order": "the ground state's order (spins opposed in 1/3 of the Ag–Ag pairs at 4.35 Å and 1/3 at 6.33 Å)", "energy_meV_per_magnetic_atom": -6.6}, {"order": "spins opposed in 1/3 of the Ag–Ag pairs at 4.35 Å and 2/3 at 6.33 Å", "energy_meV_per_magnetic_atom": -5.7}, {"order": "spins opposed in none of the Ag–Ag pairs at 4.35 Å and all at 6.33 Å (0.2 μB on Ag)", "energy_meV_per_magnetic_atom": -4.9}, {"order": "no moments", "energy_meV_per_magnetic_atom": 0}]}, "structure": {"cell": {"a": 6.239, "c": 7.662}, "sites": [["Rb", "1a", 0, 0, 0], ["Rb", "2d", "1/3", "2/3", 0.332], ["Ag", "2d", "1/3", "2/3", 0.8408], ["Hg", "1b", 0, 0, 0.5], ["F", "3e", 0.5, 0, 0], ["F", "6i", 0.1686, 0.8314, 0.6729]], "relaxed_in": "r²SCAN", "starting_structure": "a calculated one from the Alexandria database"}, "ground_state": {"method": "r²SCAN", "program": "dft", "energy_above_hull_meV_per_atom": 13}, "notes_on_the_results": {"notes": ["By their coarse meshes of k-points, the list's energies can be several meV off.", "Spins are opposed in 1/3 of the Ag–Ag pairs at 4.35 Å and in 2/3 at 6.24 Å. The spins form (100) layers 1.8 to 3.6 Å apart, two up and two down. The pairs that F bridges at over 140° are Ag–F–Ag at 4.35 Å (180°), 1/3 opposed.", "This is the lowest state found from ten collinear starts. The list's distances and energies, per Ag, are from rougher runs with fewer k-points, on the structure relaxed from parallel spins. With the two compared states relaxed and with the full k-points, this state lies 14.9 meV per Ag below the state without moments.", "In its magnetic order, a distortion strains the crystal by up to 0.8% and shifts atoms by up to 0.03 Å, which is averaged out in the structure that is given. Before that averaging, Ag has 6 F at 2.15 to 2.22 Å."]}}